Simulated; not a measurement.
{"material": "amorphous SiO₂/largely crystalline HfO₂ with an oxide layer of 50% In and 50% Na", "family": "dipole layers between amorphous silica and largely crystalline hafnia", "design": {"dopant": "Na", "codopant": "In", "share": 50}, "added_cations_1e14_per_cm2": {"In": 3.63, "Na": 3.63}, "method": "Learned potentials made this structure. NEP89 quenched the two films, and PET-MAD relaxed them, and then, with every mass set to 25 u, melted the middle of the stack at 5000 K, held it at 3200 K for 4.5 ps, cooled it to 1400 K in 9 ps and then to 100 K, and relaxed it. r²SCAN at 500 eV (PAW, Γ point, dipole correction) then relaxed it for up to 12 steps, towards 0.12 eV/Å. Atoms tagged 0 stayed where the potentials put them, and those tagged 2 moved as one body. The undoped stacks' and crystalline oxides' values were calculated beforehand in the DFT code, with the same PAW files. A threshold shift is the vacuum step of a blank, which is the same stack with a layer of HfO₂, less this stack's.", "check_against_measurements": "This method missed its check: for six elements, differences between mean shifts were 0.32 V off, where 0.25 was allowed and predicting no change gives 0.44. That supports a large change's direction, and not its size. The other quantities are unchecked. No measured shift was compared for In. No measured shift was compared for Na.", "limits": "There is no silicon channel, gate metal or fixed charge, and the layer was put at the interface by hand. The potentials have no explicit long-range electrostatics. PET-MAD's energies favour large dipoles more than r²SCAN's do, so it probably exaggerates differences between layers. The slab's free faces can set its gap. The melt's height is fixed by an assumed volume for each oxide, which the added thickness mostly repeats.", "note": "This is one small glass. Its step scatters from glass to glass by 0.6 to 1.2 V, depending on the layer, so only the mean of many is a prediction. A state's shares are as the DFT code divides it among the atoms, and another division would give other shares.", "zero_of_the_shifts": "The blank only adds HfO₂ to HfO₂, which should shift nothing, yet its vacuum step lies 0.26 ± 0.05 V from that of the stack with no layer, for an unknown cause. So the zero of these shifts is unsure by about that much, and those from the blank were mostly more negative than the measured ones.", "threshold_shift_of_all_cells_V": {"mean": -0.918, "standard_error": 0.085, "cells": 128, "mean_from_the_stack_with_no_layer": -0.653}, "r2SCAN": {"vacuum_step_hafnia_less_silica_eV": 1.117, "slab_gap_eV": 2.396, "highest_filled_state_shares": {"O": 0.95, "Si": 0.0, "Hf": 0.04, "Na": 0.01, "In": 0.01}, "lowest_empty_state_shares": {"O": 0.58, "Si": 0.35, "Hf": 0.0, "Na": 0.01, "In": 0.05}, "threshold_shift_V": -2.407, "largest_force_left_eV_per_angstrom": 0.107, "dopants": {"In": {"effective_coordination_number": 4.8, "oxygen_bond_angstrom": 2.114, "share_of_its_oxygens_on_Si": 0.47, "share_of_its_oxygens_on_Hf": 0.59}, "Na": {"effective_coordination_number": 3.71, "oxygen_bond_angstrom": 2.379, "share_of_its_oxygens_on_Si": 0.31, "share_of_its_oxygens_on_Hf": 0.75}}, "Si_O_Si_bridges": 43, "oxygens_on_one_Si": 9, "O_O_bonds": 0}, "structure_from_the_learned_potentials": {"cell_angstrom": [10.5, 10.5, 29.0], "elements": "O Si O Si O O O Si Si Si Si O O O O O O O Si O O O O O O O O Si Si O O O Si Si Si Si O O O O O Si O Si Si O O Si O O O Si Si Si O O Si O O O O O O O O O O Si Si O O Si O O O Hf Hf O O O O Hf Hf O O Hf O O O Hf Hf O Hf O O O O O O Hf Hf Hf O Hf Hf O O O O O O O O O Hf Hf Hf O O O O Hf Hf O O O Hf O O Hf O Hf Hf O Hf O O O O Hf O O O O O Na In In O O O O O Na Na In O In O Na", "tags": "0001110010001000011100110010001011000011000011100001111111001111101111101221112211222212211111211122221112111111111222212222221111212121221222221111111111111111", "positions_angstrom": [[5.39, 8.342, 5.965], [2.246, 3.444, 6.049], [2.34, 6.485, 8.033], [2.438, 8.891, 11.651], [9.044, 5.176, 10.817], [8.353, 0.44, 13.439], [1.194, 2.421, 5.332], [0.856, 8.887, 6.548], [7.695, 4.5, 10.213], [4.861, 2.137, 6.664], [2.404, 6.354, 6.404], [0.125, 1.775, 7.657], [9.626, 2.998, 15.719], [1.341, 10.381, 6.11], [5.27, 7.155, 8.281], [6.27, 3.005, 6.676], [5.158, 4.375, 8.524], [5.089, 2.606, 10.601], [1.764, 1.34, 11.413], [5.727, 6.674, 12.818], [3.773, 2.955, 5.757], [7.704, 4.504, 8.56], [0.708, 0.881, 15.565], [3.026, 3.875, 9.86], [3.962, 6.274, 6.036], [1.108, 8.76, 8.145], [2.49, 8.063, 10.22], [6.443, 4.4, 7.528], [5.823, 9.786, 6.579], [7.312, 9.922, 5.99], [9.339, 9.76, 10.782], [1.628, 7.661, 5.809], [5.466, 5.247, 12.098], [6.218, 2.622, 11.751], [0.986, 2.712, 8.637], [5.941, 8.342, 9.136], [6.418, 5.698, 6.536], [5.719, 9.681, 8.208], [2.676, 0.007, 11.353], [6.208, 10.483, 14.96], [4.353, 1.982, 8.215], [0.433, 1.247, 6.153], [5.031, 0.62, 6.106], [8.786, 10.09, 6.543], [0.574, 2.432, 16.132], [5.374, 8.277, 10.604], [3.74, 8.408, 12.508], [1.553, 7.498, 9.047], [9.752, 8.802, 6.28], [9.444, 0.815, 5.691], [1.853, 4.984, 5.714], [2.671, 4.14, 11.417], [0.079, 5.162, 10.296], [5.298, 8.167, 12.231], [0.624, 1.168, 12.54], [2.615, 2.635, 12.109], [6.788, 0.091, 13.483], [7.6, 3.008, 10.933], [0.121, 3.906, 9.284], [8.699, 10.322, 8.158], [7.594, 8.233, 9.299], [6.372, 5.324, 10.727], [5.977, 3.87, 12.793], [0.313, 6.626, 9.636], [1.4, 1.752, 9.891], [2.088, 3.343, 7.648], [1.208, 4.861, 11.455], [8.623, 9.437, 9.476], [4.381, 3.194, 9.283], [6.336, 6.097, 17.562], [6.099, 1.269, 12.562], [5.295, 6.881, 6.679], [4.88, 7.871, 15.296], [7.698, 0.632, 23.664], [7.37, 9.382, 21.851], [4.892, 3.098, 16.617], [1.229, 9.29, 15.923], [0.713, 4.291, 20.016], [10.139, 0.637, 23.613], [4.842, 9.388, 21.655], [1.147, 7.307, 15.827], [4.55, 9.708, 15.923], [1.008, 4.132, 22.14], [2.448, 4.131, 23.666], [4.889, 7.636, 23.613], [8.844, 5.882, 23.24], [6.057, 3.538, 19.884], [7.698, 4.132, 23.668], [2.121, 2.382, 21.852], [7.191, 2.205, 18.923], [9.519, 9.637, 19.459], [0.303, 9.394, 17.883], [7.225, 7.851, 18.193], [6.11, 0.72, 20.11], [2.448, 0.631, 23.666], [4.934, 4.795, 15.517], [6.425, 9.18, 12.736], [0.77, 0.477, 20.005], [7.37, 2.383, 21.853], [3.593, 5.881, 23.241], [3.594, 9.38, 23.24], [6.258, 4.133, 22.141], [3.751, 3.588, 18.219], [10.249, 6.129, 19.491], [2.054, 9.466, 19.097], [2.12, 9.382, 21.851], [3.415, 0.425, 19.644], [6.152, 7.853, 19.981], [5.545, 9.108, 17.636], [6.921, 3.048, 16.993], [9.948, 9.025, 14.809], [8.023, 9.707, 18.222], [2.791, 9.889, 14.667], [4.187, 1.565, 15.562], [4.322, 2.256, 19.578], [1.007, 0.632, 22.14], [8.844, 2.382, 23.241], [10.139, 4.137, 23.61], [10.093, 2.389, 21.656], [8.803, 3.571, 18.862], [7.699, 7.632, 23.665], [1.008, 7.632, 22.138], [8.844, 9.382, 23.24], [2.448, 7.63, 23.664], [10.092, 9.391, 21.654], [10.092, 5.891, 21.654], [5.002, 9.481, 19.53], [0.783, 2.409, 17.727], [8.841, 1.117, 19.56], [6.201, 6.387, 15.618], [2.12, 5.881, 21.851], [10.394, 2.463, 19.476], [6.258, 7.632, 22.14], [2.837, 9.623, 17.227], [6.257, 0.631, 22.139], [3.484, 8.206, 19.482], [7.371, 5.881, 21.854], [10.139, 7.637, 23.611], [0.892, 7.702, 19.936], [3.593, 2.381, 23.242], [4.843, 2.388, 21.657], [4.888, 4.136, 23.613], [4.889, 0.634, 23.612], [4.842, 5.891, 21.656], [9.768, 5.897, 17.561], [8.278, 10.168, 16.001], [9.569, 7.066, 15.67], [2.491, 1.46, 14.411], [8.807, 7.578, 19.51], [1.744, 3.225, 15.271], [1.054, 8.601, 12.351], [3.836, 5.098, 11.995], [7.692, 7.883, 16.195], [9.301, 2.569, 13.54], [2.638, 5.602, 15.491], [8.515, 4.345, 16.824], [8.106, 5.568, 15.12], [10.024, 9.841, 12.899], [5.353, 1.568, 18.029], [4.636, 5.965, 19.317]]}, "structure_after_r2SCAN": {"cell_angstrom": [10.5, 10.5, 29.0], "elements": "O Si O Si O O O Si Si Si Si O O O O O O O Si O O O O O O O O Si Si O O O Si Si Si Si O O O O O Si O Si Si O O Si O O O Si Si Si O O Si O O O O O O O O O O Si Si O O Si O O O Hf Hf O O O O Hf Hf O O Hf O O O Hf Hf O Hf O O O O O O Hf Hf Hf O Hf Hf O O O O O O O O O Hf Hf Hf O O O O Hf Hf O O O Hf O O Hf O Hf Hf O Hf O O O O Hf O O O O O Na In In O O O O O Na Na In O In O Na", "tags": "0001110010001000011100110010001011000011000011100001111111001111101111101221112211222212211111211122221112111111111222212222221111212121221222221111111111111111", "positions_angstrom": [[5.39, 8.342, 5.965], [2.246, 3.444, 6.049], [2.34, 6.485, 8.033], [2.44, 8.924, 11.639], [9.041, 5.196, 10.804], [8.363, 0.589, 13.235], [1.194, 2.421, 5.332], [0.856, 8.887, 6.548], [7.681, 4.532, 10.218], [4.861, 2.137, 6.664], [2.404, 6.354, 6.404], [0.125, 1.775, 7.657], [9.717, 3.509, 15.543], [1.341, 10.381, 6.11], [5.27, 7.155, 8.281], [6.27, 3.005, 6.676], [5.158, 4.375, 8.524], [5.053, 2.658, 10.596], [1.782, 1.366, 11.375], [5.737, 6.744, 12.816], [3.773, 2.955, 5.757], [7.704, 4.504, 8.56], [0.737, 1.378, 15.451], [3.016, 3.928, 9.848], [3.962, 6.274, 6.036], [1.108, 8.76, 8.145], [2.494, 8.065, 10.211], [6.443, 4.4, 7.528], [5.823, 9.786, 6.579], [7.312, 9.922, 5.99], [9.331, 9.677, 10.751], [1.628, 7.661, 5.809], [5.478, 5.302, 12.135], [6.201, 2.658, 11.725], [0.986, 2.712, 8.637], [5.941, 8.342, 9.136], [6.418, 5.698, 6.536], [5.719, 9.681, 8.208], [2.678, 0.029, 11.311], [6.315, 10.809, 14.913], [4.353, 1.982, 8.215], [0.433, 1.247, 6.153], [5.031, 0.62, 6.106], [8.786, 10.09, 6.543], [0.631, 2.922, 16.044], [5.44, 8.349, 10.623], [3.749, 8.461, 12.483], [1.553, 7.498, 9.047], [9.752, 8.802, 6.28], [9.444, 0.815, 5.691], [1.853, 4.984, 5.714], [2.683, 4.19, 11.414], [0.076, 5.17, 10.294], [5.316, 8.244, 12.264], [0.529, 1.267, 12.344], [2.619, 2.674, 12.101], [6.823, 0.209, 13.42], [7.575, 3.034, 10.893], [0.121, 3.906, 9.284], [8.699, 10.322, 8.158], [7.597, 8.192, 9.204], [6.379, 5.373, 10.744], [5.984, 3.897, 12.784], [0.306, 6.622, 9.604], [1.506, 1.764, 9.828], [2.088, 3.343, 7.648], [1.211, 4.893, 11.444], [8.616, 9.39, 9.446], [4.354, 3.212, 9.276], [6.196, 6.717, 17.55], [6.039, 1.264, 12.435], [5.295, 6.881, 6.679], [4.926, 8.341, 15.192], [7.654, 1.289, 23.617], [7.326, 10.039, 21.803], [4.955, 3.578, 16.525], [1.27, 9.778, 15.904], [0.694, 4.902, 19.957], [10.094, 1.294, 23.566], [4.797, 10.045, 21.607], [1.219, 7.801, 15.874], [4.598, 10.166, 15.866], [0.963, 4.789, 22.092], [2.403, 4.787, 23.619], [4.844, 8.293, 23.565], [8.799, 6.539, 23.192], [6.045, 4.149, 19.795], [7.654, 4.789, 23.621], [2.076, 3.039, 21.804], [7.191, 2.784, 18.888], [9.508, 10.228, 19.42], [0.289, 10.004, 17.802], [7.199, 8.419, 18.164], [6.071, 1.368, 20.068], [2.404, 1.288, 23.618], [5.004, 5.257, 15.401], [6.445, 9.239, 12.799], [0.752, 1.104, 19.942], [7.326, 3.04, 21.805], [3.548, 6.538, 23.193], [3.549, 10.037, 23.192], [6.213, 4.79, 22.093], [3.761, 4.132, 18.062], [10.267, 6.746, 19.457], [2.048, 10.108, 19.043], [2.076, 10.039, 21.804], [3.401, 1.063, 19.563], [6.137, 8.498, 19.944], [5.529, 9.665, 17.585], [6.974, 3.567, 16.91], [9.995, 9.452, 14.796], [7.978, 10.3, 18.216], [2.824, 10.325, 14.569], [4.339, 1.984, 15.472], [4.328, 2.882, 19.514], [0.962, 1.289, 22.093], [8.8, 3.039, 23.194], [10.094, 4.794, 23.562], [10.048, 3.046, 21.608], [8.803, 4.126, 18.78], [7.654, 8.289, 23.618], [0.963, 8.289, 22.09], [8.799, 10.039, 23.193], [2.403, 8.287, 23.616], [10.047, 10.048, 21.606], [10.047, 6.548, 21.607], [5.002, 10.121, 19.488], [0.745, 2.938, 17.646], [8.836, 1.703, 19.539], [6.223, 6.865, 15.615], [2.076, 6.537, 21.804], [10.387, 3.06, 19.434], [6.213, 8.289, 22.092], [2.855, 10.196, 17.156], [6.212, 1.288, 22.092], [3.468, 8.859, 19.442], [7.326, 6.538, 21.806], [10.094, 8.294, 23.563], [0.853, 8.373, 19.881], [3.548, 3.038, 23.194], [4.798, 3.044, 21.61], [4.844, 4.793, 23.565], [4.844, 1.29, 23.564], [4.797, 6.547, 21.608], [9.822, 6.391, 17.535], [8.359, 10.663, 16.009], [9.616, 7.542, 15.703], [2.609, 1.894, 14.404], [8.8, 8.152, 19.43], [1.875, 3.67, 15.242], [1.049, 8.64, 12.323], [3.852, 5.135, 11.99], [7.737, 8.382, 16.196], [9.44, 2.6, 13.51], [2.644, 5.996, 15.63], [8.628, 4.795, 16.735], [8.134, 6.07, 15.115], [10.045, 9.95, 12.813], [5.371, 2.134, 17.981], [4.585, 6.637, 19.301]]}, "run_times": ["melt and quench of 2 cells with the learned potential PET-MAD, 64 runs (160 atoms): 1,886 to 6,805 s each on 4 vCPUs (AMD EPYC, Intel Xeon).", "r²SCAN relaxation, 128 runs (160 atoms): 115 to 591 s each on 16 vCPUs (AMD EPYC, Intel Xeon).", "HSE06 single point, 4 runs (160 atoms): 429 to 851 s each on 16 vCPUs (AMD EPYC, Intel Xeon)."]}